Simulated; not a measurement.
{"formula": "YbNi5", "space_group": "P6/mmm", "property": "surface energy and work function", "of": {"face": "(0 0 0 1)", "terminations": ["YbNi2, with 3 Ni at 1.95 Å beneath it as cut", "3 Ni, with YbNi2 at 1.95 Å beneath it as cut"]}, "method": {"name": "r²SCAN on a slab", "program": "dft", "known_error": "In our r²SCAN tests on four faces of Fe and Ni, work functions were 0.25 to 1.0 eV too low, and Fe's mean surface energy matched measurement; other magnets' are untested."}, "notes": ["The slab was started in the crystal's magnetic order, and no other was tried at the face.", "Its f electrons can settle in other orbitals than the crystal's, which isn't checked directly. In our tests that moved a metal's surface energy by about 0.1 J/m², and made an oxide's far too high.", "The surface stress is rough: in our test on one face of a metal, it went from 0.8 to 1.9 N/m with the mesh and the thickness.", "The moments are sizes, for each element's outermost atoms, however deep those lie. Each is within a sphere whose radius is about 0.4 of its atom's shortest bond, so a change in that bond at the face changes the value by that alone.", "The cut breaks 29.7 Ni–Ni (2.40 Å) and 29.7 Yb–Ni (3.10 Å) bonds per nm², for the two new faces together.", "The slab's two sides differ, so its energy and stress are their means, and any pair of numbers is in the order of the terminations.", "The slab is bare and stoichiometric. A learned potential (PET-OMat) chose its cut and starting positions, from which r²SCAN relaxed it, with its middle held. A reconstruction may have been missed, and no other thickness was tried.", "The values leave out spin–orbit coupling.", "The remaining notes are on the crystal's structure and ground state.", "r²SCAN binds trivalent Yb too weakly, by about 0.6 eV for each Yb atom beyond its usual error, and divalent YbCl₂ by 0.4, in our tests against measurement. It also puts Yb's filled 4f levels too high, which narrows the gap of a compound of divalent Yb or closes it.", "r²SCAN can give a metal moments that are too large, or that the real one lacks, and can choose the wrong order."], "caution": "Some of these results are doubtful; see the notes after them.", "values": {"mean_surface_energy_J_per_m2": 2.17, "work_function_eV": [4.22, 4.68], "mean_tensile_surface_stress_averaged_over_directions_N_per_m": 1.1, "outer_atoms_move_out_from_slab_middle_A": [{"Yb": -0.13, "Ni": -0.02}, {"Ni": -0.05}], "moment_within_spheres_of_topmost_atoms_μB": [{"Yb": 0.34, "Ni": 0.5}, {"Yb": 0.4, "Ni": 0.73}], "their_moment_within_spheres_in_the_crystal_μB": [{"Yb": 0.4, "Ni": 0.51}, {"Yb": 0.4, "Ni": 0.58}]}, "structure": {"cell": {"a": 4.832, "c": 3.899}, "sites": [["Yb", "1a", 0, 0, 0], ["Ni", "2c", "1/3", "2/3", 0], ["Ni", "3g", 0.5, 0, 0.5]], "relaxed_in": "r²SCAN", "starting_structure": "a measured one from the Crystallography Open Database", "slab": {"atoms": 18, "thickness_A": 11.7, "surface_cell": {"a": 4.83, "b": 4.83, "gamma": 120.0}}}, "ground_state": {"method": "r²SCAN", "program": "dft", "energy_above_hull_meV_per_atom": 0, "magnetic_order": "ferromagnetic", "kind_of_order_is_decided_in_this_method": false}, "notes_on_the_results": {"notes": ["Those differ slightly, which adds to the error of any difference between the runs, and can by itself fail a check.", "The remaining notes are on the crystal's structure and ground state.", "The magnetic order is undecided, since the lowest states are too close to rank with confidence.", "Spin–orbit coupling takes the ground state's density of states at the Fermi level from 1.52 to 1.94 per eV per atom. So large a change may come from a sharp peak, and is then unreliable."]}, "run_times": {"this_property": ["The learned potential PET-OMat, first guess at the structure, which DFT may not use (6 atoms): 7 s on 4 vCPUs (Intel Xeon).", "The learned potential PET-OMat, screening and relaxations of candidate slabs, 3 runs (at most 96 atoms): from 35 s (1 face) to 2.5 min (12 faces) on 16 vCPUs, summing to 4.0 min.", "r²SCAN relaxation in a fixed cell (18 atoms, 80 k-points, spin-polarised, cell with vacuum, 5 steps): 28 min on 32 vCPUs (Intel Xeon).", "r²SCAN relaxation in a fixed cell (18 atoms, 64 k-points, spin-polarised, cell with vacuum, 5 steps): 24 min on 16 vCPUs (Intel Xeon).", "r²SCAN single point, with its SCF unconverged (18 atoms, 168 k-points, spin-polarised, cell with vacuum): 32 min on 16 vCPUs (Intel Xeon).", "r²SCAN single point (18 atoms, 168 k-points, spin-polarised, cell with vacuum): 49 min on 32 vCPUs (Intel Xeon).", "r²SCAN single point (18 atoms, 144 k-points, spin-polarised, cell with vacuum): 21 min on 16 vCPUs (Intel Xeon).", "r²SCAN single point (6 atoms, 2,448 k-points, spin-polarised): 2.6 min on 4 vCPUs (AMD EPYC 9R45).", "r²SCAN single point, 3 runs (spin-polarised): from 3.5 min (6 atoms, 2,688 k-points) to 17 min (24 atoms, 144 k-points, cell with vacuum) on 4 vCPUs (Intel Xeon), summing to 28 min.", "r²SCAN single point, 3 runs (spin-polarised): from 3.5 min (12 atoms, 1,242 k-points) to 20 min (48 atoms, 54 k-points, cell with vacuum) on 16 vCPUs (Intel Xeon), summing to 34 min.", "r²SCAN relaxation in a fixed cell (24 atoms, 64 k-points, spin-polarised, cell with vacuum, 4 steps): 11 s on one H100 GPU.", "r²SCAN relaxation in a fixed cell, 2 runs (48 atoms, 24 k-points, spin-polarised, cell with vacuum, 4 steps): 7.9 to 14 min each on 16 vCPUs (Intel Xeon).", "Together these used 80 vCPU-hours and 11 s of an H100.", "These runs were for 5 cuts of its faces together."]}}